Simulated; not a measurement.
{"formula": "KAgPtF6", "space_group": "P-31c", "property": "Bader charges", "method": {"name": "r²SCAN, with Bader's analysis of the density", "program": "our DFT code", "known_error": "In our tests on over 100 crystals, our DFT code's and VASP's mean charges of an element differed by 0.01 e in the median, and by about 0.3 e at most, in perchlorates, where our DFT code's match a calculation with all the electrons."}, "notes": ["A Bader charge is not an oxidation state: in a salt it's usually smaller, and in an alloy it also counts how the atoms share the space.", "Our own script averages the atoms' charges, and gives any maximum of the density on a bond between two like atoms of a non-metal or metalloid to those atoms.", "The values leave out spin–orbit coupling.", "The remaining notes are on the crystal's structure and ground state.", "r²SCAN puts Cu's and Ag's filled d levels too high, so such a compound's gap is typically 1 to 2 eV too narrow, and can close."], "values": {"mean_charges_e": {"K": 0.91, "Ag": 0.86, "Pt": 1.99, "F": -0.63}, "mean_basin_volumes_Å3": {"K": 18.9, "Ag": 21.6, "Pt": 12.5, "F": 13.8}}, "structure": {"cell": {"a": 6.241, "c": 8.06}, "sites": [["K", "2c", "1/3", "2/3", 0.25], ["Ag", "2b", 0, 0, 0], ["Pt", "2d", "2/3", "1/3", 0.25], ["F", "12i", 0.0792, 0.3998, 0.6159]], "relaxed_in": "r²SCAN", "starting_structure": "a calculated one from the Alexandria database"}, "ground_state": {"method": "r²SCAN", "program": "our DFT code", "energy_above_hull_meV_per_atom": 36, "magnetic_order": "none"}, "run_times": {"this_property": ["Our DFT code, r²SCAN single point with Bader charges (18 atoms, 180 k-points): 32 s on 4 vCPUs (Intel Xeon)."]}}